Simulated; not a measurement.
{"material": "Mo(110) on SrF₂(111) (fluorite structure)", "family": "metal films on oxides and halides", "design": {"metal": "Mo(110)", "substrate": "SrF2(111)"}, "interface": "Mo(110) on SrF₂(111) (fluorite structure)", "metal_structure": "bcc", "model": "A clean film on a clean face, at 0 K. It is strained to a common cell with at least six of its atoms to a layer, and never to a smaller one or a multiple of that, even where the two lattices match, so it usually meets the face at many different sites. The work of adhesion is the work to part them, or twice the metal's surface energy if that is less. The contact angle follows from it by the Young–Dupré equation.", "method": "r²SCAN+rVV10 with PAW at 450 eV, in the DFT code. The learned potential PET-MAD searched for the face's reconstruction and the film's placing, and DFT relaxed the lowest that it found, with the ceramic's lower half held and the film's outer layers rigid. There is no dipole correction. Each material's crystal and surface energy, and an insulator's band edges, were calculated once beforehand, and aren't among this design's timed runs.", "check_against_measurements": {"summary": "The work of adhesion was compared with published wetting, mostly read at second hand (Harding 1970, Ogino 1973, Li 1992, Gladkikh 2015, and others). Nearly all is of liquid drops, whose works were divided by 0.78, the median ratio of the liquids' measured tensions to the calculated surface energies. On 46 pairs, changes were 0.73 J/m² off, against 0.84 for predicting none, but changes of substrate alone were no better than predicting none, and Fe, Co and Ni on silica came out about 1 J/m² too low. So the least change is supported only for a change of metal. A single contact angle, fitted to all pairs, does better, at 0.60. Pairs that reacted in the laboratory were left out, though some are allowed here, such as Ti on MgO. The angle was not scored, and the height and the barrier are unchecked. Three pairs that were found later, on Y₂O₃ and BaTiO₃, were missed by 0.4 to 0.6 J/m², and leave those figures nearly as they are. Only 16 of the listed crystals were compared, so the rest are unchecked, as are films of Sb, Bi and compounds.", "properties": {"work of adhesion": {"bar": "missed, with an error in a change of 0.73 J/m² where at most 0.45 was allowed, and 73% of signs right where 80% were needed", "least_change_taken_as_resolved": "0.8 J/m²"}}, "failed": {"a work of adhesion's change between two substrates": "an error in a change of 0.68 J/m², against a bar of 0.45 and 0.60 for predicting no change"}}, "work_of_adhesion_J_per_m2": 0.59, "work_to_part_J_per_m2": 0.59, "work_to_part_before_sides_relax_J_per_m2": 0.76, "work_to_part_by_PET_MAD_J_per_m2": 0.25, "given_back_as_sides_relax_J_per_m2": {"film": 0.1, "ceramic": 0.08}, "contact_angle_degrees": 146, "metal_surface_energy_J_per_m2": 3.37, "ceramic_surface_energy_mean_of_both_faces_J_per_m2": 0.53, "first_layer_above_highest_ceramic_atom_angstrom": 2.16, "first_layer_to_nearest_ceramic_atom": {"Mo–F": {"least_angstrom": 2.34, "mean_angstrom": 2.77, "film_atoms": 8, "film_atoms_near_the_least": 5, "near_means_within_angstrom": 0.35}, "Mo–Sr": {"least_angstrom": 3.37, "mean_angstrom": 3.59, "film_atoms": 8, "film_atoms_near_the_least": 7, "near_means_within_angstrom": 0.35}}, "in_the_top_angstrom_of_a_cell_of_the_bare_face": "1 F and 1 Sr", "area_angstrom2": 57.5, "film_principal_strains": [0.0425, -0.0128], "angle_as_laid_between_film_shortest_in_plane_bond_and_face_shortest_repeat_degrees": 8.9, "k_mesh": [4, 3, 1], "electron_barrier_with_HSE06_edges_eV": 2.7, "ceramic_HSE06_gap_on_its_mesh_eV": 9.11, "barrier_range_over_the_middle_atoms_eV": 0.25, "barrier_definition": "The bulk's HSE06 conduction edge, lined up on the electrostatic potential at the slab's middle atoms, less the slab's r²SCAN+rVV10 Fermi level. The range is the span of those atoms' line-ups. That span is between single sites of a thin, relaxed slab, and isn't the mean's error. In 173 test designs the innermost atoms alone moved the mean by at most about 0.25 eV.", "bulk_HSE06_and_r2SCAN_edges_seconds_on_16_CPUs": 8, "structure_relaxed_by_PET_MAD": {"cell_angstrom": [[6.113, 3.529, 0.0], [-4.075, 7.059, 0.0], [0.0, 0.0, 28.331]], "elements": ["F", "F", "F", "F", "Sr", "Sr", "Sr", "Sr", "F", "F", "F", "F", "F", "F", "F", "F", "Sr", "Sr", "Sr", "Sr", "F", "F", "F", "F", "F", "F", "F", "F", "Sr", "Sr", "Sr", "Sr", "F", "F", "F", "F", "Mo", "Mo", "Mo", "Mo", "Mo", "Mo", "Mo", "Mo", "Mo", "Mo", "Mo", "Mo", "Mo", "Mo", "Mo", "Mo", "Mo", "Mo", "Mo", "Mo", "Mo", "Mo", "Mo", "Mo", "Mo", "Mo", "Mo", "Mo", "Mo", "Mo", "Mo", "Mo"], "positions_angstrom": [[2.044, 5.882, 5.5], [-2.031, 5.882, 5.5], [0.007, 9.411, 5.5], [0.007, 2.352, 5.5], [0.004, 4.706, 6.324], [2.042, 8.235, 6.324], [-2.033, 8.235, 6.324], [4.08, 4.706, 6.324], [-2.032, 3.53, 7.172], [0.005, 7.059, 7.172], [-4.07, 7.059, 7.172], [2.043, 3.53, 7.172], [0.002, 4.705, 8.812], [2.039, 8.234, 8.812], [-2.036, 8.234, 8.812], [4.077, 4.705, 8.812], [-2.038, 3.529, 9.662], [0.0, 7.059, 9.662], [0.0, 0.0, 9.662], [2.038, 3.529, 9.662], [2.024, 5.869, 10.587], [-2.041, 5.876, 10.529], [-0.019, 9.409, 10.57], [0.03, 2.375, 10.57], [4.063, 6.987, 12.222], [0.006, 7.081, 12.218], [1.972, 10.605, 12.193], [2.092, 3.558, 12.312], [2.012, 5.894, 13.054], [-2.085, 5.903, 12.968], [0.008, 9.372, 13.048], [0.022, 2.394, 13.034], [-0.114, 4.85, 13.891], [2.11, 8.183, 13.893], [-2.172, 8.15, 13.952], [4.406, 4.61, 14.299], [6.311, 13.887, 16.269], [3.647, 13.492, 16.321], [0.81, 13.047, 16.254], [4.115, 16.078, 16.436], [1.267, 15.474, 16.087], [-1.436, 15.316, 16.085], [1.822, 18.41, 16.364], [3.178, 10.787, 16.231], [1.475, 9.282, 18.357], [4.754, 12.361, 18.407], [1.956, 11.91, 18.364], [5.28, 15.0, 18.409], [2.434, 14.551, 18.384], [-0.322, 14.144, 18.374], [2.963, 17.218, 18.353], [0.157, 16.754, 18.342], [6.41, 13.899, 20.608], [3.609, 13.458, 20.608], [0.807, 13.017, 20.608], [4.118, 16.105, 20.608], [1.316, 15.664, 20.608], [-1.486, 15.223, 20.608], [1.826, 18.311, 20.608], [3.099, 10.811, 20.608], [1.444, 9.267, 22.831], [4.755, 12.355, 22.831], [1.953, 11.914, 22.831], [5.264, 15.002, 22.831], [2.462, 14.561, 22.831], [-0.339, 14.12, 22.831], [2.972, 17.208, 22.831], [0.17, 16.767, 22.831]]}, "structure_relaxed_by_DFT": {"cell_angstrom": [[6.113, 3.529, 0.0], [-4.075, 7.059, 0.0], [0.0, 0.0, 28.331]], "elements": ["F", "F", "F", "F", "Sr", "Sr", "Sr", "Sr", "F", "F", "F", "F", "F", "F", "F", "F", "Sr", "Sr", "Sr", "Sr", "F", "F", "F", "F", "F", "F", "F", "F", "Sr", "Sr", "Sr", "Sr", "F", "F", "F", "F", "Mo", "Mo", "Mo", "Mo", "Mo", "Mo", "Mo", "Mo", "Mo", "Mo", "Mo", "Mo", "Mo", "Mo", "Mo", "Mo", "Mo", "Mo", "Mo", "Mo", "Mo", "Mo", "Mo", "Mo", "Mo", "Mo", "Mo", "Mo", "Mo", "Mo", "Mo", "Mo"], "positions_angstrom": [[2.044, 5.882, 5.5], [-2.031, 5.882, 5.5], [0.007, 9.411, 5.5], [0.007, 2.352, 5.5], [0.004, 4.706, 6.324], [2.042, 8.235, 6.324], [-2.033, 8.235, 6.324], [4.08, 4.706, 6.324], [-2.032, 3.53, 7.172], [0.005, 7.059, 7.172], [-4.07, 7.059, 7.172], [2.043, 3.53, 7.172], [0.002, 4.705, 8.812], [2.039, 8.234, 8.812], [-2.036, 8.234, 8.812], [4.077, 4.705, 8.812], [-2.038, 3.529, 9.662], [0.0, 7.059, 9.662], [0.0, 0.0, 9.662], [2.038, 3.529, 9.662], [2.025, 5.871, 10.533], [-2.038, 5.88, 10.488], [-0.016, 9.403, 10.517], [0.021, 2.366, 10.512], [4.056, 6.99, 12.151], [0.019, 7.081, 12.171], [1.966, 10.59, 12.134], [2.089, 3.545, 12.223], [2.029, 5.873, 13.057], [-2.07, 5.894, 12.937], [0.001, 9.374, 13.034], [0.01, 2.386, 12.987], [-0.124, 4.791, 13.784], [2.138, 8.21, 13.826], [-2.181, 8.15, 13.828], [4.3, 4.673, 14.11], [6.373, 13.963, 16.286], [3.637, 13.474, 16.331], [0.804, 13.035, 16.26], [4.122, 16.138, 16.412], [1.37, 15.613, 16.145], [-1.504, 15.255, 16.124], [1.845, 18.338, 16.343], [3.154, 10.851, 16.232], [1.489, 9.298, 18.348], [4.766, 12.386, 18.391], [1.964, 11.932, 18.371], [5.3, 15.015, 18.413], [2.448, 14.57, 18.368], [-0.31, 14.168, 18.36], [2.982, 17.238, 18.381], [0.166, 16.768, 18.333], [6.426, 13.922, 20.579], [3.625, 13.48, 20.579], [0.823, 13.039, 20.579], [4.134, 16.128, 20.579], [1.332, 15.686, 20.579], [-1.47, 15.245, 20.579], [1.842, 18.333, 20.579], [3.115, 10.834, 20.579], [1.46, 9.289, 22.802], [4.771, 12.378, 22.802], [1.969, 11.936, 22.802], [5.28, 15.024, 22.802], [2.478, 14.583, 22.802], [-0.323, 14.142, 22.802], [2.988, 17.23, 22.802], [0.186, 16.789, 22.802]]}, "notes_on_the_results": {"warnings": ["The ceramic's top, from which the height is taken, is at its highest F, and 0.32 Å above the bare face's. Of the atoms in its outer 1 Å, 1 of 4 F has risen by 0.32 Å. The rest have kept their heights within 0.1 Å."]}, "run_times": ["search of a film's placings with PET-MAD (68 atoms): 133 s on 16 vCPUs (AMD EPYC).", "r²SCAN+rVV10 relaxation of a slab, 5 runs (32 to 68 atoms): 22 to 414 s each on 16 vCPUs (AMD EPYC, Intel Xeon).", "r²SCAN+rVV10 levels of a slab (68 atoms): 52 s on 16 vCPUs (Intel Xeon)."]}